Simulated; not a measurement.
{"formula": "Rb2Mg(SeO4)2·6H2O", "space_group": "P2_1/c", "property": "relaxed structure and formation energy", "method": {"name": "r²SCAN", "program": "dft", "known_error": "On oxides and halides in our tests, it missed measured formation enthalpies by 0.07 eV per atom and volumes by 1% on average. Its competing phases and elements may have used any of our builds. Put on one zero, their energies agreed within 0.13 meV per atom in nine of ten, but about one magnetic run in fifty ended in another state."}, "notes": ["The hull is built from a list of measured and predicted phases of these elements, in the same method. Most of those were relaxed by a learned potential and then loosely by DFT, which in a few left the potential's cell as it was.", "The formation energy leaves out zero-point energy, which matters with so much hydrogen.", "A label such as H1 counts that element's sites, in the structure's order.", "Our list of phases has no other structure of this formula, so none was compared.", "The gap in r²SCAN is typically 20 to 30% too narrow, by our tests."], "values": {"formation_energy_eV_per_atom": -1.282, "energy_above_hull_meV_per_atom": 0, "cohesive_energy_eV_per_atom": 3.74, "band_gap_eV": 4.94, "gap_is_direct": true, "least_direct_gap_eV": 4.94, "density_g_per_cm3": 2.71, "volume_Å3_per_atom": 11.63, "magnetic_order": "none", "dimensions_of_bonding": 3, "is_polar": false, "nearest_neighbours_Å": {"H–O": 0.98, "Se–O": 1.64, "Mg–O": 2.03, "Rb–O": 2.88}, "neighbours": {"Rb": "8 O at 2.88 to 3.30 Å [1 more O at 3.64 Å]", "Mg": "6 O (2 at 2.03, 2 at 2.09 and 2 at 2.10 Å) [MgO₆ octahedron]", "H1, H2, H5 and H6": "1 O at 0.98 Å, facing 1 O at 1.71 to 1.74 Å (O–H···O 172 to 177°)", "H3 and H4": "1 O at 0.98 Å, facing 1 O at 1.76 to 1.82 Å (O–H···O 170 to 171°)", "Se": "4 O (1 at 1.64, 2 at 1.65 and 1 at 1.66 Å) [SeO₄ tetrahedron]", "O1 and O3": "2 H at 0.98 Å (105 to 108° apart), 1 Mg at 2.09 to 2.10 Å and 1 Rb at 3.16 to 3.21 Å", "O2 and O6": "1 Se at 1.65 to 1.66 Å and 1 Rb at 2.88 to 2.95 Å", "O4 and O7": "1 Se at 1.64 to 1.65 Å and 2 Rb at 2.97 to 3.30 Å", "O5": "2 H at 0.98 Å (105° apart) and 1 Mg at 2.03 Å"}, "shortest_distances_of_other_pairs_Å": {"Rb–Se": 3.67}, "lowest_mixture_of_other_formulas": [{"formula": "MgSeO4·5H2O", "space_group": "P-1", "share_of_atoms": 0.677, "formation_energy_eV_per_atom": -1.21, "structure_is_by_analogy": true}, {"formula": "Rb2SeO4", "space_group": "Pnma", "share_of_atoms": 0.226, "formation_energy_eV_per_atom": -1.547, "structure_is_from": "the Materials Project"}, {"formula": "H2O", "space_group": "Cmc2_1", "share_of_atoms": 0.097, "formation_energy_eV_per_atom": -1.045, "structure_is_from": "the Materials Project"}], "energy_above_that_mixture_meV_per_atom": -12}, "structure": {"cell": {"a": 6.348, "b": 12.575, "c": 9.351, "beta": 104.97}, "sites": [["Rb", "4e", 0.3382, 0.1559, 0.6322], ["Mg", "2a", 0, 0, 0], ["H", "4e", -0.0057, 0.1841, 0.8534], ["H", "4e", 0.0737, 0.5949, 0.7664], ["H", "4e", 0.0927, 0.1255, 0.2401], ["H", "4e", 0.3153, 0.0884, 0.2091], ["H", "4e", 0.3294, 0.6385, 0.5258], ["H", "4e", 0.3374, 0.5575, 0.401], ["Se", "4e", 0.2721, 0.6373, 0.0956], ["O", "4e", 0.0195, 0.109, 0.8336], ["O", "4e", 0.0406, 0.68, 0.1258], ["O", "4e", 0.1632, 0.1078, 0.1616], ["O", "4e", 0.2256, 0.5675, 0.9423], ["O", "4e", 0.2889, 0.5656, 0.4918], ["O", "4e", 0.403, 0.5606, 0.2335], ["O", "4e", 0.431, 0.7395, 0.0867]], "relaxed_in": "r²SCAN", "before_relaxation": {"source": "a measured one from the Crystallography Open Database", "space_group": "P2_1/c", "cell": {"a": 6.339, "b": 12.658, "c": 9.401, "beta": 105.25}, "sites": [["Rb", "4e", 0.3411, 0.1548, 0.6322], ["Mg", "2a", 0, 0, 0], ["H", "4e", 0.004, 0.169, 0.856], ["H", "4e", 0.055, 0.6, 0.746], ["H", "4e", 0.109, 0.123, 0.213], ["H", "4e", 0.291, 0.093, 0.204], ["H", "4e", 0.336, 0.63, 0.524], ["H", "4e", 0.342, 0.559, 0.435], ["Se", "4e", 0.268, 0.6388, 0.0947], ["O", "4e", 0.0226, 0.1082, 0.8364], ["O", "4e", 0.0389, 0.6813, 0.1245], ["O", "4e", 0.1636, 0.1063, 0.1616], ["O", "4e", 0.221, 0.572, 0.9418], ["O", "4e", 0.2894, 0.5655, 0.493], ["O", "4e", 0.3965, 0.5617, 0.2297], ["O", "4e", 0.4283, 0.7389, 0.0882]]}}, "measured": ["Measured at an unlisted temperature: a = 6.339 Å, b = 12.658 Å, c = 9.401 Å and β = 105.25° (Euler et al., Zeitschrift für Kristallographie - New Crystal Structures 218, 265, 2003; COD 8100421). The relaxed volume is 0.9% smaller. In the measured cell, the relaxed fractional coordinates put every atom but H within 0.07 Å of its measured place, and every H within 0.32 Å. A measured place of H is often rough, above all where it was found with X-rays, which hardly see H and put it too near the atom that it is bonded to."], "notes_on_the_results": {"notes": ["DFT reaches this structure both by itself and after a learned potential has taken the relaxation's first steps. No distortion of lower symmetry was looked for, except any that an order of spins or orbitals brings, so the crystal may be unstable against one.", "The formation energy is relative to bcc Rb, hcp Mg, H₂ molecules, trigonal Se and O₂ molecules.", "The relaxed crystal is itself among the listed phases, one from the Materials Project, and the Materials Project or the COD lists a sample in its space group.", "No moments survive from a start with parallel spins.", "The band gap is direct, at Γ. The valence bands are as high at the zone-boundary point k = (0.5, 0, −0.5), to within 0.01 eV. Here k is in the reciprocal axes of the conventional cell."]}, "run_times": {"relaxation_and_ground_state": ["The learned potential PET-MAD, first guess at the structure, which DFT may not use (62 atoms): 33 s on 4 vCPUs (AMD EPYC).", "r²SCAN single point, 3 runs (62 atoms): from 12 s (12 k-points, spin-polarised) to 24 s (63 k-points) on 16 vCPUs (AMD EPYC), summing to 52 s.", "r²SCAN relaxation, 2 runs (62 atoms, 12 k-points): 17 s (6 steps) and 22 s (8 steps) on 16 vCPUs (AMD EPYC).", "r²SCAN single point with band energies, 2 runs (62 atoms, 12 k-points): 19 s (bands at 27 k-points) and 33 s (bands at 69 k-points) on 16 vCPUs (AMD EPYC).", "Together these used 40 vCPU-minutes."]}}